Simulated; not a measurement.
{"formula": "Sc4NiC2Bi", "space_group": "P-6m2", "property": "electric field gradients and quadrupole couplings", "method": {"name": "r²SCAN", "program": "our DFT code", "known_error": "In our tests on 74 crystals, 83 quadrupole couplings of various elements lay typically 10% from the measured ones, and within 25% four times in five, though small ones can be far off."}, "notes": ["The gradients are for atoms at rest. Vzz is the tensor's principal value of largest size. A coupling is the size of eQVzz/h, for the isotope's tabulated quadrupole moment Q (Stone, IAEA, INDC(NDS)-0833, 2021, and for Bi arXiv:2503.19488). A site's number counts its element's sites in the structure's order. The gradients are calculated with harder PAW data than usual, which can change the gradients at elements other than Bi by about a tenth.", "Spin–orbit coupling is left out, which can move the gradients at and beside Bi. In our tests it moved some heavy elements' by next to nothing, and Bi's in Bi₂Se₃ by over half.", "The gradient at Ni is less sure than the known error says. In our repeats of gradients over 0.3 × 10²¹ V/m² that passed our other checks, our DFT code's and VASP's sizes differed by over a quarter at 17 of 48 sites of Ni and 12 of 44 of Ir, against 4% of all others."], "caution": "Some of these results are doubtful; see the notes after them.", "values": {"sites": {"Sc1": {"Vzz_1e21_V_per_m2": 2.54, "asymmetry": 0.0, "isotope": "45Sc", "quadrupole_coupling_size_MHz": 13.5, "highest_NQR_line_MHz": 2.9}, "Sc2": {"Vzz_1e21_V_per_m2": -0.67, "asymmetry": 0.0, "isotope": "45Sc", "quadrupole_coupling_size_MHz": 3.58, "highest_NQR_line_MHz": 0.766}, "Ni": {"Vzz_1e21_V_per_m2": 7.96, "asymmetry": 0.0, "isotope": "61Ni", "quadrupole_coupling_size_MHz": 31.2, "highest_NQR_line_MHz": 15.6}, "C": {"Vzz_1e21_V_per_m2": 0.73, "asymmetry": 0.0}, "Bi": {"Vzz_1e21_V_per_m2": -83.0, "asymmetry": 0.0, "Vzz_axis": "along c", "isotope": "209Bi", "quadrupole_coupling_size_MHz": 847, "highest_NQR_line_MHz": 141}}}, "structure": {"cell": {"a": 3.405, "c": 13.514}, "sites": [["Sc", "2g", 0, 0, 0.3125], ["Sc", "2h", "1/3", "2/3", 0.1343], ["Ni", "1a", 0, 0, 0], ["C", "2i", "2/3", "1/3", 0.2295], ["Bi", "1d", "1/3", "2/3", 0.5]], "relaxed_in": "r²SCAN", "starting_structure": "a calculated one from the Open Quantum Materials Database"}, "ground_state": {"method": "r²SCAN", "program": "our DFT code", "energy_above_hull_meV_per_atom": 112, "magnetic_order": "none"}, "notes_on_the_results": {"notes": ["By Löwdin's projections, Bi's p orbital along the axis of Vzz holds 1.47 electrons, and the two across it 1.07 each on average. These counts move charge from anions to cations, so they compare only between sites with like neighbours, and to about 0.03 electron. In our tests such counts followed large changes of a gradient, but not always those of about 10%.", "At Sc1, Sc2, Ni and C, a coarser mesh of k-points may change the gradient by up to a quarter, or by 0.04 × 10²¹ V/m² where it is small."]}, "run_times": {"this_property": ["Our DFT code, r²SCAN single point with electric field gradients (8 atoms, 3,456 k-points, 800 eV cutoff): 42 s on 16 vCPUs (AMD EPYC).", "Our DFT code, r²SCAN single point with electric field gradients (8 atoms, 1,805 k-points, 800 eV cutoff): 71 s on 4 vCPUs (AMD EPYC).", "Our DFT code, r²SCAN single point (8 atoms, 900 k-points): 29 s on 4 vCPUs (AMD EPYC).", "Together these used 18 vCPU-minutes."]}}